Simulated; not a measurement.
{"formula": "NaSc(BH4)4", "space_group": "Cmcm", "property": "phonon spectrum", "method": {"name": "harmonic phonons by finite displacements in r²SCAN", "program": "Our DFT code for the forces and phonopy 4.13 for the interpolation, with our own scripts for the force constants and sums", "known_error": "In our tests of r²SCAN, 11 of 136 crystals with a measured structure had an imaginary mode, and in 7 crystals whose lowest mode was at 20i to 73i cm⁻¹, VASP's lay within 9 cm⁻¹ of it."}, "notes": ["The force constants are from frozen waves at 6 distinct wavevectors, on a superlattice that is at least 14 Å across.", "The LO–TO splitting is from Born charges and ε∞ found by perturbation theory in our DFT code with r²SCAN.", "The optical frequencies at Γ are without the shift of the longitudinal modes.", "The zone's boundary is listed only where a wave doubles the cell.", "The dispersion's lines are in the reciprocal axes of the conventional cell, and run from Γ up to the wave that doubles the primitive cell. A point with * is interpolated, which is least sure for the lowest branches, and can make a real mode imaginary. At ζ = 0 the longitudinal modes have their shift for that direction. Only the lowest and the highest modes are listed, and … stands for the rest.", "A negative frequency is an imaginary one.", "Wavevectors q are in the reciprocal axes of the conventional cell. After ≡ comes the shortest equivalent one.", "The remaining notes are on the crystal's structure and ground state.", "The gap in r²SCAN is typically 20 to 30% too narrow, by our tests."], "caution": "Some of these results are doubtful; see the notes after them.", "structure": {"cell": {"a": 8.065, "b": 11.863, "c": 8.91}, "sites": [["Na", "4a", 0, 0, 0], ["Sc", "4c", 0, 0.35, 0.25], ["B", "8f", 0, 0.2386, 0.0387], ["B", "8g", 0.2347, 0.4632, 0.25], ["H", "8f", 0, 0.1835, 0.5737], ["H", "8f", 0, 0.3395, 0.0078], ["H", "8g", 0.1411, 0.019, 0.25], ["H", "8g", 0.2345, 0.8618, 0.25], ["H", "16h", 0.1226, 0.2217, 0.1182], ["H", "16h", 0.1486, 0.4826, 0.1394]], "relaxed_in": "r²SCAN", "starting_structure": "a calculated one from the Materials Project"}, "values": {"has_imaginary_modes": true, "most_imaginary_frequency_cm-1": -154, "most_imaginary_at": "Γ", "highest_frequency_cm-1": 2597, "optical_frequencies_at_gamma_cm-1": [-154, -113, -9, 42, 52, 53, 72, 75, 75, 76, 90, 101, 115, 129, 136, 162, 176, 197, 203, 207, 211, 218, 218, 229, 234, 239, 241, 243, 244, 245, 248, 253, 254, 388, 391, 394, 409, 423, 431, 433, 439, 446, 449, 460, 461, 467, 468, 476, 476, 478, 484, 498, 499, 533, 537, 565, 569, 1080, 1081, 1081, 1081, 1085, 1089, 1102, 1102, 1102, 1103, 1104, 1106, 1118, 1118, 1119, 1124, 1178, 1181, 1181, 1184, 1184, 1187, 1223, 1226, 1248, 1249, 1250, 1252, 1253, 1253, 1275, 1277, 1279, 1280, 1281, 1283, 1284, 1284, 1289, 1292, 2320, 2320, 2326, 2330, 2335, 2339, 2340, 2342, 2348, 2349, 2351, 2353, 2362, 2363, 2370, 2374, 2377, 2379, 2379, 2380, 2390, 2390, 2395, 2400, 2542, 2542, 2567, 2569, 2590, 2591, 2591, 2594], "highest_longitudinal_frequency_at_gamma_cm-1": 2597, "frequencies_at_zone_boundary_cm-1": {"q = (1/2, 1/2, 0)": [-141, -104, -28, 35, 48, 50, 53, 62, 66, 71, 81, 86, 103, 103, 104, 126, 131, 136, 137, 178, 196, 196, 198, 201, 220, 223, 226, 230, 230, 232, 240, 241, 246, 249, 258, 260, 406, 410, 410, 413, 420, 420, 424, 437, 454, 459, 462, 466, 470, 471, 473, 474, 480, 492, 492, 505, 532, 536, 566, 569, 1080, 1081, 1081, 1082, 1084, 1086, 1101, 1102, 1102, 1104, 1106, 1106, 1118, 1119, 1119, 1125, 1181, 1182, 1183, 1183, 1184, 1194, 1222, 1226, 1248, 1248, 1252, 1252, 1253, 1253, 1276, 1278, 1278, 1279, 1282, 1283, 1283, 1284, 1288, 1289, 2320, 2320, 2327, 2328, 2337, 2337, 2342, 2346, 2348, 2350, 2351, 2353, 2362, 2363, 2370, 2375, 2377, 2379, 2380, 2381, 2390, 2392, 2396, 2400, 2545, 2548, 2567, 2570, 2590, 2591, 2592, 2593], "q = (1, 0, 0) ≡ (0, 1, 0)": [-141, -117, -30, -17, 17, 23, 39, 70, 72, 76, 76, 80, 80, 80, 95, 110, 129, 130, 142, 161, 176, 212, 216, 217, 218, 220, 222, 225, 231, 233, 239, 248, 256, 260, 261, 262, 385, 396, 408, 421, 433, 434, 441, 451, 453, 461, 462, 463, 464, 467, 474, 475, 476, 480, 496, 508, 533, 534, 566, 570, 1077, 1081, 1082, 1082, 1084, 1088, 1101, 1101, 1102, 1103, 1104, 1108, 1119, 1120, 1120, 1126, 1178, 1181, 1181, 1184, 1188, 1195, 1223, 1228, 1246, 1249, 1252, 1252, 1253, 1254, 1275, 1276, 1278, 1280, 1283, 1283, 1284, 1285, 1288, 1289, 2320, 2320, 2327, 2329, 2334, 2339, 2340, 2344, 2346, 2352, 2352, 2354, 2362, 2363, 2370, 2376, 2376, 2377, 2380, 2381, 2390, 2393, 2397, 2400, 2542, 2542, 2570, 2572, 2590, 2590, 2591, 2596], "q = (0, 0, 1/2)": [-134, -134, 14, 14, 37, 37, 50, 50, 63, 63, 74, 74, 101, 101, 108, 108, 119, 119, 179, 179, 196, 196, 209, 209, 215, 215, 234, 234, 239, 239, 244, 244, 248, 248, 256, 256, 384, 384, 406, 406, 429, 429, 438, 438, 453, 453, 455, 455, 472, 472, 478, 478, 485, 485, 502, 502, 537, 537, 567, 567, 1080, 1080, 1082, 1082, 1087, 1087, 1100, 1100, 1103, 1103, 1106, 1106, 1117, 1117, 1123, 1123, 1179, 1179, 1183, 1183, 1192, 1192, 1224, 1224, 1249, 1249, 1251, 1251, 1253, 1253, 1276, 1276, 1279, 1279, 1281, 1281, 1284, 1284, 1290, 1290, 2322, 2322, 2329, 2329, 2336, 2336, 2341, 2341, 2349, 2349, 2352, 2352, 2363, 2363, 2374, 2374, 2376, 2376, 2380, 2380, 2392, 2392, 2398, 2398, 2542, 2542, 2568, 2568, 2591, 2591, 2594, 2594], "q = (1, 0, 1/2) ≡ (0, 1, 1/2)": [-125, -125, -8, -8, 41, 41, 54, 54, 61, 61, 75, 75, 91, 91, 105, 105, 106, 106, 159, 159, 196, 196, 212, 212, 222, 222, 228, 228, 230, 230, 244, 244, 257, 257, 262, 262, 393, 393, 408, 408, 437, 437, 449, 449, 453, 453, 458, 458, 471, 471, 473, 473, 481, 481, 500, 500, 534, 534, 568, 568, 1078, 1078, 1082, 1082, 1086, 1086, 1102, 1102, 1102, 1102, 1106, 1106, 1118, 1118, 1125, 1125, 1179, 1179, 1186, 1186, 1189, 1189, 1225, 1225, 1247, 1247, 1253, 1253, 1254, 1254, 1275, 1275, 1279, 1279, 1282, 1282, 1284, 1284, 1289, 1289, 2321, 2321, 2328, 2328, 2336, 2336, 2342, 2342, 2349, 2349, 2353, 2353, 2362, 2362, 2375, 2375, 2376, 2376, 2379, 2379, 2391, 2391, 2399, 2399, 2542, 2542, 2570, 2570, 2590, 2590, 2594, 2594], "q = (1/2, 1/2, 1/2)": [-123, -123, 34, 34, 38, 38, 58, 58, 74, 74, 86, 86, 99, 99, 114, 114, 130, 130, 162, 162, 196, 196, 201, 201, 212, 212, 226, 226, 236, 236, 241, 241, 249, 249, 259, 259, 405, 405, 412, 412, 424, 424, 428, 428, 456, 456, 463, 463, 465, 465, 476, 476, 491, 491, 496, 496, 535, 535, 567, 567, 1081, 1081, 1081, 1081, 1085, 1085, 1101, 1101, 1103, 1103, 1106, 1106, 1117, 1117, 1124, 1124, 1181, 1181, 1183, 1183, 1191, 1191, 1223, 1223, 1248, 1248, 1252, 1252, 1253, 1253, 1277, 1277, 1279, 1279, 1282, 1282, 1284, 1284, 1288, 1288, 2321, 2321, 2327, 2327, 2337, 2337, 2344, 2344, 2348, 2348, 2352, 2352, 2363, 2363, 2375, 2375, 2376, 2376, 2380, 2380, 2391, 2391, 2398, 2398, 2546, 2546, 2568, 2568, 2590, 2590, 2593, 2593]}, "dispersion_cm-1": {"(ζ, 0, 0)": {"ζ = 0": [-154, -113, -9, 0, 0, 0, 52, 53, 72, 75, 75, 76, 83, 90, 115, 118, 129, "…", 2569, 2590, 2591, 2591, 2594], "ζ = 1/2*": [-141, -104, -26, 37, 44, 46, 56, 57, 67, 75, 76, 88, 103, 104, 109, "…", 2570, 2590, 2591, 2592, 2593], "ζ = 1": [-141, -117, -30, -17, 17, 23, 39, 70, 72, 76, 76, 79, 80, 80, 95, 110, "…", 2572, 2590, 2590, 2591, 2596]}, "(0, ζ, 0)": {"ζ = 0": [-154, -113, -9, 0, 0, 0, 42, 52, 53, 72, 75, 75, 76, 90, 101, 120, 136, "…", 2570, 2590, 2591, 2591, 2597], "ζ = 1/2*": [-145, -121, -32, -25, 25, 42, 50, 56, 63, 69, 71, 83, 88, 88, 93, "…", 2571, 2590, 2591, 2591, 2596], "ζ = 1": [-141, -117, -30, -17, 17, 23, 39, 70, 72, 76, 76, 79, 80, 80, 95, 110, "…", 2572, 2590, 2590, 2591, 2596]}, "(0, 0, ζ)": {"ζ = 0": [-154, -113, -9, 0, 0, 0, 42, 53, 53, 75, 75, 76, 90, 97, 101, 115, 129, "…", 2569, 2591, 2591, 2594, 2594], "ζ = 1/4*": [-149, -119, -8, 17, 19, 34, 41, 50, 55, 72, 78, 82, 83, 100, 106, "…", 2569, 2591, 2591, 2594, 2594], "ζ = 1/2": [-134, -134, 14, 14, 37, 37, 50, 50, 63, 63, 74, 74, 101, 101, 108, 108, 119, 119, 179, 179, 196, 196, 209, 209, 215, 215, 234, 234, 239, 239, "…", 2398, 2398, 2542, 2542, 2568, 2568, 2591, 2591, 2594, 2594]}}, "density_of_states": {"bin_width_cm-1": 200, "percent_of_modes": [14, 12, 17, 0, 0, 17, 14, 0, 0, 0, 0, 18, 6], "percent_imaginary": 2.1}, "mean_frequency_cm-1": null, "zero_point_energy_meV_per_atom": null, "vibrational_entropy_J_per_K_mol_atoms": null, "isochoric_heat_capacity_J_per_K_mol_atoms": null}, "ground_state": {"method": "r²SCAN", "program": "our DFT code", "energy_above_hull_meV_per_atom": 0, "magnetic_order": "none"}, "notes_on_the_results": {"notes": ["There are imaginary modes at 6 of the 6 wavevectors that were calculated. The lowest calculated mode is 154i cm⁻¹ at Γ. It has 96% of its kinetic energy on H. H moves furthest. So the crystal would distort at 0 K, unless zero-point motion prevents it. Heat can make such a structure stable, which harmonic phonons can't show.", "The sums over the modes don't count as values, since they need every mode to be real. With every imaginary mode, which is 2.1% of all, taken as a real one of the same size, the sums over the zone give a mean frequency of 1071 cm⁻¹, a zero-point energy of 199.2 meV per atom, and at 298 K an entropy of 12.4 and a heat capacity of 10.3 J/(K·mol of atoms). The lowest gap in the spectrum runs from 268 to 384 cm⁻¹."]}, "run_times": {"this_property": ["Our DFT code, r²SCAN single point (44 atoms, 32 k-points): 18 s on 4 vCPUs (AMD EPYC).", "Our DFT code, r²SCAN single point, 172 runs: from 7 s (44 atoms, 32 k-points) to 22 s (88 atoms, 16 k-points) on 16 vCPUs (AMD EPYC), summing to 45 min.", "Our DFT code, r²SCAN DFPT permittivity and Born charges with their ground state (44 atoms, 36 k-points, further k-points of its own for the field's response): 13 s on 16 vCPUs (AMD EPYC).", "phonopy, phonon spectrum and thermal properties from given force constants (44 atoms): 31 s on 4 vCPUs (Intel Xeon).", "phonopy, phonon density of states from given force constants (44 atoms): 4 s on 4 vCPUs (Intel Xeon).", "phonopy, phonon dispersion from given force constants (44 atoms): 3 s on 4 vCPUs (Intel Xeon).", "Together these used 12 vCPU-hours."]}}